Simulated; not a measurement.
{"conductor": "IrAl (CsCl type)", "space_group": "Pm-3m (221)", "shape": "a free-standing (110) film", "atoms_in_the_bare_cut's_repeat": "Al24Ir24", "nominal_thickness_nm_at_r²SCAN's_lattice": 5.08, "series": ["The (110) films of IrAl (CsCl type)"], "about": "The ballistic conductance counts the channels that are open along the current, with the atoms at rest. It's the most that this perfect periodic structure could pass, with ideal contacts, and isn't a resistivity: a real line conducts far less once it's longer than a mean free path, and roughness can scatter its surface's states most.", "method": "Plane-wave PAW DFT in VASP, in r²SCAN, PBEsol, RPBE and PBEsol+SOC, at 450 eV, with the datasets Al and Ir, about 15 Å of vacuum and no dipole correction. The structure is r²SCAN's, and in PBEsol and RPBE it's scaled evenly to that method's own bulk volume, without being relaxed again. PBEsol+SOC adds spin–orbit coupling to PBEsol's converged potential, without further self-consistency. The self-consistent run, which gives the work function, has a Gaussian smearing of 0.06 eV, and k-points that span 60 Å or more. In its fixed potential we took the bands and their slopes at 165 k-points in r²SCAN. Our own script then continued each level linearly across its cell of that mesh, found the chemical potential at 300 K, and averaged the number of open channels over the electrons' energies. The bulk's values are calculated likewise, along the same direction. The nominal thickness is that of a layer that holds the conductor's atoms at the bulk's mean volume for an atom. The excess energy is at 0 K, over as much of the bulk crystal as its atoms make. 1 fΩ m² is 10⁻¹⁵ Ω m², and one quantum is 77.5 µS.", "structure_found_by": "It's a flat cut through the crystal. It keeps r²SCAN's bulk lattice along its plane, in the shortest repeat. PBEsol relaxed all its atoms, both as cut and from a shaken start with no symmetry. The shaken one ended no lower, to within 13 meV, so r²SCAN then relaxed the other. Longer repeats and other packings weren't searched, so it needn't be the lowest form, and a real film might reconstruct or break up. r²SCAN's relaxation has 0.1 eV of smearing, and k-points that span 40 Å or more. With those it also tried a start with parallel moments and one with mixed signs. No moment of 0.1 μB stayed that lowers the cell by 3 meV, so the final runs start with no spin.", "tests": "Our sums gave free electrons' exact conductance within 1% in one, two and three dimensions, but they can miscount at a node or a small gap, usually upwards, unless the mesh there is very fine. Several metals' bulk conductances are within about 1% of those that a second code, our DFT code, gave by another method, and CoSi's and CuAl2's within 3%. A finer mesh moved most tested bulks' by at most about 1%. In seven films, of Cu, Ru, Mo, NiAl, MoP, CoSi and NbAs, a cutoff of 600 eV, 5 Å more vacuum, denser k-points or a finer mesh for the bands moved r²SCAN's conductance by at most 1.1%, its excess energy by 0.4% and its work function by 0.03 eV (0.7%). ", "lab_check": "The conductance hasn't been checked against measurements. The work functions missed our check, on 24 clean faces of ten elements, in films of 1.5 nm or more, against Derry, Kern and Worth's recommended values (as arXiv:1902.07811 quotes them). On average r²SCAN's were 0.28 eV (5.9%) off, PBEsol's 0.20 eV (4.2%) and RPBE's 0.41 eV (8.7%), mostly too low, where our mark was 5%. Their changes between faces were 38 to 43% off, against a mark of 35%, though about 89% had the right sign.", "results": {"r²SCAN": {"ballistic_conductance_along": {"[001]": {"in_quanta_of_2e2_over_h_per_nm_of_width": 24.6, "per_area_of_the_cross_section_per_fOhm_m2": 0.376, "the_bulk's_per_fOhm_m2": 0.322, "over_the_bulk's": 1.17, "quanta_with_the_chemical_potential_shifted_by_eV": {"-0.2": 23.9, "-0.1": 24.5, "+0.1": 24.9, "+0.2": 28.3}, "conductivity_over_the_bulk's_if_all_states_had_one_lifetime": 0.938}, "[1-10]": {"in_quanta_of_2e2_over_h_per_nm_of_width": 16.6, "per_area_of_the_cross_section_per_fOhm_m2": 0.253, "the_bulk's_per_fOhm_m2": 0.306, "over_the_bulk's": 0.825, "quanta_with_the_chemical_potential_shifted_by_eV": {"-0.2": 15.6, "-0.1": 16.7, "+0.1": 17.3, "+0.2": 20.1}, "conductivity_over_the_bulk's_if_all_states_had_one_lifetime": 0.644}}, "density_of_states_at_the_chemical_potential_per_eV_and_atom_of_the_conductor": 0.197, "the_bulk's_density_of_states": 0.181, "work_function_eV": 5.1, "excess_energy_eV_per_atom": 0.065, "excess_energy_per_nominal_surface_J_m2": 1.97}, "PBEsol": {"lengths_scaled_by": 0.9989, "ballistic_conductance_along": {"[001]": {"in_quanta_of_2e2_over_h_per_nm_of_width": 25.2, "per_area_of_the_cross_section_per_fOhm_m2": 0.384, "the_bulk's_per_fOhm_m2": 0.343, "over_the_bulk's": 1.12, "quanta_with_the_chemical_potential_shifted_by_eV": {"-0.2": 25.0, "-0.1": 25.1, "+0.1": 25.3, "+0.2": 32.3}, "conductivity_over_the_bulk's_if_all_states_had_one_lifetime": 0.899}, "[1-10]": {"in_quanta_of_2e2_over_h_per_nm_of_width": 17.5, "per_area_of_the_cross_section_per_fOhm_m2": 0.267, "the_bulk's_per_fOhm_m2": 0.321, "over_the_bulk's": 0.832, "quanta_with_the_chemical_potential_shifted_by_eV": {"-0.2": 16.7, "-0.1": 17.4, "+0.1": 18.6, "+0.2": 22.9}, "conductivity_over_the_bulk's_if_all_states_had_one_lifetime": 0.641}}, "density_of_states_at_the_chemical_potential_per_eV_and_atom_of_the_conductor": 0.209, "the_bulk's_density_of_states": 0.194, "work_function_eV": 5.13, "excess_energy_eV_per_atom": 0.066, "excess_energy_per_nominal_surface_J_m2": 2.02}, "RPBE": {"lengths_scaled_by": 1.0122, "ballistic_conductance_along": {"[001]": {"in_quanta_of_2e2_over_h_per_nm_of_width": 25.0, "per_area_of_the_cross_section_per_fOhm_m2": 0.377, "the_bulk's_per_fOhm_m2": 0.345, "over_the_bulk's": 1.09, "quanta_with_the_chemical_potential_shifted_by_eV": {"-0.2": 25.3, "-0.1": 25.2, "+0.1": 26.3, "+0.2": 35.6}, "conductivity_over_the_bulk's_if_all_states_had_one_lifetime": 0.871}, "[1-10]": {"in_quanta_of_2e2_over_h_per_nm_of_width": 17.6, "per_area_of_the_cross_section_per_fOhm_m2": 0.266, "the_bulk's_per_fOhm_m2": 0.321, "over_the_bulk's": 0.827, "quanta_with_the_chemical_potential_shifted_by_eV": {"-0.2": 17.1, "-0.1": 17.4, "+0.1": 19.1, "+0.2": 24.4}, "conductivity_over_the_bulk's_if_all_states_had_one_lifetime": 0.649}}, "density_of_states_at_the_chemical_potential_per_eV_and_atom_of_the_conductor": 0.222, "the_bulk's_density_of_states": 0.21, "work_function_eV": 4.91, "excess_energy_eV_per_atom": 0.054, "excess_energy_per_nominal_surface_J_m2": 1.6}, "PBEsol+SOC": {"lengths_scaled_by": 0.9989, "ballistic_conductance_along": {"[001]": {"in_quanta_of_2e2_over_h_per_nm_of_width": 23.5, "per_area_of_the_cross_section_per_fOhm_m2": 0.358, "the_bulk's_per_fOhm_m2": 0.326, "over_the_bulk's": 1.1, "quanta_with_the_chemical_potential_shifted_by_eV": {"-0.2": 24.2, "-0.1": 23.4, "+0.1": 24.7, "+0.2": 30.3}, "conductivity_over_the_bulk's_if_all_states_had_one_lifetime": 0.877}, "[1-10]": {"in_quanta_of_2e2_over_h_per_nm_of_width": 16.6, "per_area_of_the_cross_section_per_fOhm_m2": 0.253, "the_bulk's_per_fOhm_m2": 0.307, "over_the_bulk's": 0.825, "quanta_with_the_chemical_potential_shifted_by_eV": {"-0.2": 15.7, "-0.1": 16.0, "+0.1": 18.0, "+0.2": 21.1}, "conductivity_over_the_bulk's_if_all_states_had_one_lifetime": 0.655}}, "density_of_states_at_the_chemical_potential_per_eV_and_atom_of_the_conductor": 0.209, "the_bulk's_density_of_states": 0.198}}, "agreement_on_the_conductance_per_area": {"[001]": {"range_across_methods_as_percent_of_their_mean": 7, "it_is": "above the bulk's in every method"}, "[1-10]": {"range_across_methods_as_percent_of_their_mean": 6, "it_is": "below the bulk's in every method"}}, "inside_the_film": {"about": "In r²SCAN. The shares of the conductance along [001] weigh each state by its projections on the atoms' spheres, which favour d orbitals.", "layers": 24, "spacings_of_the_top_layers_in_the_bulk_and_here_A": [[2.117, 2.144], [2.117, 2.113], [2.117, 2.115]], "percent_of_the_conductance_by_layer_from_the_top": [["AlIr", 9.5], ["AlIr", 6.3], ["AlIr", 4.4], ["AlIr", 3.3], ["AlIr", 3.2], ["AlIr", 3.3], ["AlIr", 3.4], ["AlIr", 3.5], ["AlIr", 3.3], ["AlIr", 3.3], ["AlIr", 3.3], ["AlIr", 3.3], ["AlIr", 3.3], ["AlIr", 3.3], ["AlIr", 3.3], ["AlIr", 3.3], ["AlIr", 3.5], ["AlIr", 3.4], ["AlIr", 3.3], ["AlIr", 3.2], ["AlIr", 3.3], ["AlIr", 4.4], ["AlIr", 6.3], ["AlIr", 9.5]], "surface_states": {"about": "States with over three quarters of their weight within 5 Å of the outermost atoms. We haven't tested which of them are topological.", "percent_of_the_conductance": 19, "percent_of_the_atoms_that_lie_there": 25}}, "structure_in_r²SCAN": {"repeat_A": [[2.994, 0.0, 0.0], [0.0, 4.2342, 0.0]], "currents'_directions": {"[001]": [1.0, 0.0, 0.0], "[1-10]": [0.0, 1.0, 0.0]}, "atoms_A": [["Al", 1.497, 0.0, 7.377], ["Ir", 0.0, 2.117, 7.603], ["Al", 1.497, 2.117, 9.582], ["Ir", 0.0, 0.0, 9.686], ["Al", 1.497, 0.0, 11.725], ["Ir", 0.0, 2.117, 11.769], ["Al", 1.497, 2.117, 13.847], ["Ir", 0.0, 0.0, 13.876], ["Al", 1.497, 0.0, 15.969], ["Ir", 0.0, 2.117, 15.983], ["Al", 1.497, 2.117, 18.087], ["Ir", 0.0, 0.0, 18.093], ["Al", 1.497, 0.0, 20.205], ["Ir", 0.0, 2.117, 20.207], ["Al", 1.497, 2.117, 22.322], ["Ir", 0.0, 0.0, 22.322], ["Al", 1.497, 0.0, 24.439], ["Ir", 0.0, 2.117, 24.439], ["Al", 1.497, 2.117, 26.556], ["Ir", 0.0, 0.0, 26.557], ["Al", 1.497, 0.0, 28.674], ["Ir", 0.0, 2.117, 28.674], ["Al", 1.497, 2.117, 30.791], ["Ir", 0.0, 0.0, 30.792], ["Al", 1.497, 0.0, 32.909], ["Ir", 0.0, 2.117, 32.908], ["Al", 1.497, 2.117, 35.026], ["Ir", 0.0, 0.0, 35.026], ["Al", 1.497, 0.0, 37.144], ["Ir", 0.0, 2.117, 37.143], ["Al", 1.497, 2.117, 39.261], ["Ir", 0.0, 0.0, 39.261], ["Al", 1.497, 0.0, 41.378], ["Ir", 0.0, 2.117, 41.378], ["Al", 1.497, 2.117, 43.495], ["Ir", 0.0, 0.0, 43.493], ["Al", 1.497, 0.0, 45.613], ["Ir", 0.0, 2.117, 45.607], ["Al", 1.497, 2.117, 47.731], ["Ir", 0.0, 0.0, 47.717], ["Al", 1.497, 0.0, 49.853], ["Ir", 0.0, 2.117, 49.824], ["Al", 1.497, 2.117, 51.975], ["Ir", 0.0, 0.0, 51.931], ["Al", 1.497, 0.0, 54.118], ["Ir", 0.0, 2.117, 54.014], ["Al", 1.497, 2.117, 56.323], ["Ir", 0.0, 0.0, 56.097]]}, "run_times": ["r²SCAN relaxation of a bulk crystal, in VASP, 2 runs (2 atoms): 14 to 30 s each on 16 vCPUs (AMD EPYC, Intel Xeon).", "r²SCAN bands of a bulk crystal, in VASP (2 atoms): 259 s on 16 vCPUs (AMD EPYC).", "PBEsol relaxation of a bulk crystal, in VASP, 2 runs (2 atoms): 6 to 9 s each on 16 vCPUs (AMD EPYC, Intel Xeon).", "PBEsol bands of a bulk crystal, in VASP (2 atoms): 107 s on 16 vCPUs (AMD EPYC).", "RPBE relaxation of a bulk crystal, in VASP, 2 runs (2 atoms): 5 to 11 s each on 16 vCPUs (Intel Xeon).", "RPBE bands of a bulk crystal, in VASP (2 atoms): 81 s on 16 vCPUs (AMD EPYC).", "PBEsol bands with spin–orbit coupling of a bulk crystal, in VASP (2 atoms): 202 s on 16 vCPUs (Intel Xeon).", "PBEsol relaxation of a film, in VASP, 2 runs (48 atoms): 2,779 to 9,530 s each on 32 vCPUs (AMD EPYC, Intel Xeon).", "r²SCAN relaxation of a film, in VASP (48 atoms): 14,574 s on 32 vCPUs (Intel Xeon).", "r²SCAN single point of a film, in VASP, 2 runs (48 atoms): 10,764 to 11,733 s each on 32 vCPUs (AMD EPYC, Intel Xeon).", "r²SCAN bands of a film, in VASP (48 atoms): 13,655 s on 32 vCPUs (AMD EPYC).", "r²SCAN single point of a bulk crystal, in VASP (2 atoms): 103 s on 16 vCPUs (AMD EPYC).", "PBEsol bands of a film, in VASP (48 atoms): 6,071 s on 32 vCPUs (AMD EPYC).", "PBEsol single point of a bulk crystal, in VASP (2 atoms): 40 s on 16 vCPUs (AMD EPYC).", "RPBE bands of a film, in VASP (48 atoms): 7,572 s on 32 vCPUs (AMD EPYC).", "RPBE single point of a bulk crystal, in VASP (2 atoms): 69 s on 16 vCPUs (AMD EPYC).", "PBEsol bands with spin–orbit coupling of a film, in VASP (48 atoms): 20,593 s on 32 vCPUs (AMD EPYC)."]}